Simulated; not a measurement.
{"material": "amorphous SiO₂/largely crystalline HfO₂ with an oxide layer of 50% Mg and 50% Ti", "family": "dipole layers between amorphous silica and largely crystalline hafnia", "design": {"dopant": "Mg", "codopant": "Ti", "share": 50}, "added_cations_1e14_per_cm2": {"Mg": 3.63, "Ti": 3.63}, "method": "Learned potentials made this structure. NEP89 quenched the two films, and PET-MAD relaxed them, and then, with every mass set to 25 u, melted the middle of the stack at 5000 K, held it at 3200 K for 4.5 ps, cooled it to 1400 K in 9 ps and then to 100 K, and relaxed it. r²SCAN at 500 eV (PAW, Γ point, dipole correction) then relaxed it for up to 12 steps, towards 0.12 eV/Å. Atoms tagged 0 stayed where the potentials put them, and those tagged 2 moved as one body. The undoped stacks' and crystalline oxides' values were calculated beforehand in the DFT code, with the same PAW files. A threshold shift is the vacuum step of a blank, which is the same stack with a layer of HfO₂, less this stack's.", "check_against_measurements": "This method missed its check: for six elements, differences between mean shifts were 0.32 V off, where 0.25 was allowed and predicting no change gives 0.44. That supports a large change's direction, and not its size. The other quantities are unchecked. Measured with Ti alone, in other stacks: about +0.25 V for 1 nm of its oxide (Maeng et al., Applied Physics Letters 96, 082905, 2010).", "limits": "There is no silicon channel, gate metal or fixed charge, and the layer was put at the interface by hand. The potentials have no explicit long-range electrostatics. PET-MAD's energies favour large dipoles more than r²SCAN's do, so it probably exaggerates differences between layers. The slab's free faces can set its gap. The melt's height is fixed by an assumed volume for each oxide, which the added thickness mostly repeats.", "note": "This is one small glass. Its step scatters from glass to glass by 0.6 to 1.2 V, depending on the layer, so only the mean of many is a prediction. A state's shares are as the DFT code divides it among the atoms, and another division would give other shares.", "zero_of_the_shifts": "The blank only adds HfO₂ to HfO₂, which should shift nothing, yet its vacuum step lies 0.26 ± 0.05 V from that of the stack with no layer, for an unknown cause. So the zero of these shifts is unsure by about that much, and those from the blank were mostly more negative than the measured ones. This layer's mean shift is negative from the blank and positive from the stack with no layer, so the calculation doesn't show which way it moves a threshold.", "threshold_shift_of_all_cells_V": {"mean": -0.203, "standard_error": 0.084, "cells": 128, "mean_from_the_stack_with_no_layer": 0.062}, "r2SCAN": {"vacuum_step_hafnia_less_silica_eV": -3.431, "slab_gap_eV": 1.732, "highest_filled_state_shares": {"Si": 0.04, "O": 0.95, "Hf": 0.0, "Mg": 0.01, "Ti": 0.0}, "lowest_empty_state_shares": {"Si": 0.0, "O": 0.18, "Hf": 0.02, "Mg": 0.01, "Ti": 0.78}, "threshold_shift_V": 1.958, "largest_force_left_eV_per_angstrom": 0.108, "dopants": {"Mg": {"effective_coordination_number": 4.03, "oxygen_bond_angstrom": 2.013, "share_of_its_oxygens_on_Si": 0.33, "share_of_its_oxygens_on_Hf": 0.73}, "Ti": {"effective_coordination_number": 4.34, "oxygen_bond_angstrom": 1.892, "share_of_its_oxygens_on_Si": 0.28, "share_of_its_oxygens_on_Hf": 0.67}}, "Si_O_Si_bridges": 43, "oxygens_on_one_Si": 11, "O_O_bonds": 0}, "structure_from_the_learned_potentials": {"cell_angstrom": [10.5, 10.5, 28.0], "elements": "Si Si O O O O O Si O O Si O O O Si O O O Si O O Si Si O O O O Si O O O O Si O Si O Si O Si O O O O O Si O Si Si Si O O Si Si O O O O O O Si O O O O O Si O Si Si O Si O O O O Hf O Hf Hf Hf O O O O O O Hf Hf Hf O O O Hf Hf Hf O O O O O Hf O O O O Hf Hf O O Hf O Hf O O O Hf Hf O O O Hf Hf O O Hf O Hf Hf O Hf O Hf O O O O O O O O O O O O O O O Mg O Mg O O O O Mg O Ti Ti Mg Ti O O O Ti", "tags": "00011101010000001100100100011011000111101101111110000000010110110001011022212212211211211212211211212222111122221212121212111122212211111111222211111111111111111111", "positions_angstrom": [[7.484, 8.54, 6.124], [7.099, 0.85, 6.112], [1.597, 6.34, 5.782], [4.494, 10.392, 11.389], [5.382, 4.632, 12.124], [6.736, 0.44, 12.376], [4.735, 9.194, 8.79], [8.05, 10.252, 12.976], [6.748, 2.186, 5.246], [1.051, 0.288, 10.902], [2.865, 2.581, 6.249], [6.34, 3.605, 7.357], [8.898, 7.745, 6.171], [1.711, 3.65, 5.812], [1.023, 4.974, 6.423], [5.766, 0.5, 7.012], [2.667, 8.979, 10.191], [8.143, 4.668, 13.263], [5.43, 6.338, 5.888], [4.28, 2.982, 5.609], [5.817, 2.33, 10.938], [6.027, 9.98, 8.263], [9.657, 0.68, 7.943], [9.638, 2.6, 11.308], [5.428, 6.012, 7.503], [2.886, 7.628, 7.738], [1.308, 4.886, 8.025], [2.317, 0.26, 14.07], [1.306, 6.206, 10.368], [9.919, 5.189, 6.231], [6.546, 0.213, 9.63], [8.729, 0.78, 14.082], [6.574, 5.019, 8.139], [10.076, 2.051, 8.737], [5.82, 3.424, 5.816], [1.445, 3.222, 10.054], [5.825, 0.704, 11.031], [2.509, 10.029, 12.675], [0.758, 7.068, 11.615], [6.456, 7.503, 5.458], [3.137, 1.29, 10.117], [9.83, 4.62, 9.603], [7.07, 8.876, 7.672], [1.92, 7.332, 12.74], [5.378, 3.861, 10.68], [6.395, 4.713, 9.711], [9.637, 5.217, 13.552], [2.787, 10.433, 11.028], [10.25, 9.885, 10.652], [3.097, 2.569, 7.848], [2.08, 8.963, 5.652], [1.762, 10.338, 6.483], [2.645, 7.499, 6.134], [8.332, 1.097, 7.132], [2.472, 10.2, 7.926], [7.482, 9.965, 5.312], [10.321, 6.966, 8.182], [0.045, 8.324, 10.949], [4.007, 6.961, 5.444], [0.435, 5.706, 9.105], [10.101, 6.269, 12.441], [2.395, 1.121, 5.728], [9.599, 10.071, 9.156], [3.934, 3.832, 9.973], [0.201, 0.15, 6.812], [9.241, 6.435, 7.061], [7.943, 5.784, 7.752], [10.32, 3.072, 9.976], [3.154, 8.936, 8.66], [9.141, 10.166, 11.816], [2.853, 2.722, 9.464], [5.884, 4.93, 5.16], [5.633, 4.329, 20.824], [5.635, 7.83, 20.817], [8.161, 0.836, 21.018], [0.327, 7.886, 18.768], [8.158, 7.834, 21.015], [4.376, 0.829, 22.401], [5.291, 0.994, 18.692], [9.626, 4.332, 22.413], [2.906, 7.826, 21.008], [3.434, 1.368, 14.373], [1.251, 6.056, 19.107], [0.386, 0.842, 20.82], [4.16, 6.108, 18.854], [4.77, 7.631, 13.879], [4.378, 4.327, 22.406], [6.316, 4.627, 13.83], [2.709, 9.604, 17.305], [5.666, 2.581, 22.781], [9.395, 9.381, 15.853], [0.382, 4.33, 20.83], [9.626, 7.833, 22.402], [7.703, 6.009, 16.992], [8.069, 2.676, 17.53], [3.227, 2.575, 22.836], [9.235, 4.651, 17.518], [9.506, 2.581, 18.981], [0.418, 9.584, 22.764], [6.415, 1.354, 17.036], [1.795, 9.58, 21.297], [0.384, 7.828, 20.819], [2.91, 0.832, 21.01], [3.228, 9.577, 22.822], [6.775, 6.168, 18.904], [0.062, 0.815, 18.757], [5.335, 4.39, 18.666], [4.044, 4.558, 16.926], [8.477, 6.088, 22.834], [9.63, 0.833, 22.404], [5.637, 0.84, 20.822], [1.791, 2.58, 21.31], [9.192, 7.394, 17.593], [5.666, 9.58, 22.768], [9.558, 9.478, 19.086], [7.042, 6.082, 21.306], [5.167, 1.239, 15.346], [8.158, 4.333, 21.027], [4.248, 2.707, 18.869], [3.228, 6.082, 22.832], [5.285, 7.883, 18.615], [7.045, 9.584, 21.305], [1.506, 2.498, 19.104], [3.858, 7.813, 17.111], [8.192, 9.302, 17.618], [6.792, 2.607, 19.215], [4.375, 7.827, 22.396], [1.79, 6.077, 21.309], [8.479, 9.583, 22.833], [0.321, 4.18, 18.749], [0.417, 6.084, 22.78], [7.042, 2.583, 21.312], [8.867, 0.707, 17.457], [1.029, 0.551, 16.997], [1.592, 9.581, 19.124], [4.242, 9.674, 18.751], [6.69, 7.978, 16.93], [6.762, 9.587, 19.076], [3.818, 0.968, 16.99], [6.702, 6.199, 15.16], [8.479, 2.582, 22.84], [5.666, 6.081, 22.773], [0.418, 2.579, 22.783], [2.907, 4.328, 21.024], [5.98, 2.889, 14.622], [0.094, 3.938, 13.814], [1.281, 8.026, 17.052], [0.03, 4.187, 15.751], [7.6, 8.799, 13.667], [10.146, 2.142, 13.025], [2.517, 9.429, 15.106], [9.652, 5.956, 15.08], [9.509, 2.493, 15.979], [0.817, 0.903, 14.274], [2.784, 2.7, 17.515], [5.696, 9.842, 15.214], [2.979, 7.743, 14.13], [6.272, 8.195, 14.768], [10.337, 7.656, 15.751], [2.992, 5.963, 17.14], [2.573, 6.442, 15.326], [1.503, 4.307, 17.083], [6.722, 4.23, 17.138], [9.917, 0.689, 15.593]]}, "structure_after_r2SCAN": {"cell_angstrom": [10.5, 10.5, 28.0], "elements": "Si Si O O O O O Si O O Si O O O Si O O O Si O O Si Si O O O O Si O O O O Si O Si O Si O Si O O O O O Si O Si Si Si O O Si Si O O O O O O Si O O O O O Si O Si Si O Si O O O O Hf O Hf Hf Hf O O O O O O Hf Hf Hf O O O Hf Hf Hf O O O O O Hf O O O O Hf Hf O O Hf O Hf O O O Hf Hf O O O Hf Hf O O Hf O Hf Hf O Hf O Hf O O O O O O O O O O O O O O O Mg O Mg O O O O Mg O Ti Ti Mg Ti O O O Ti", "tags": "00011101010000001100100100011011000111101101111110000000010110110001011022212212211211211212211211212222111122221212121212111122212211111111222211111111111111111111", "positions_angstrom": [[7.484, 8.54, 6.124], [7.099, 0.85, 6.112], [1.597, 6.34, 5.782], [4.509, 10.433, 11.398], [5.311, 4.708, 12.07], [6.734, 0.534, 12.38], [4.735, 9.194, 8.79], [8.083, 10.366, 12.916], [6.748, 2.186, 5.246], [1.088, 0.329, 10.95], [2.865, 2.581, 6.249], [6.34, 3.605, 7.357], [8.898, 7.745, 6.171], [1.711, 3.65, 5.812], [1.023, 4.974, 6.423], [5.766, 0.5, 7.012], [2.675, 8.985, 10.193], [8.119, 4.733, 13.187], [5.43, 6.338, 5.888], [4.28, 2.982, 5.609], [5.789, 2.381, 10.932], [6.027, 9.98, 8.263], [9.657, 0.68, 7.943], [9.563, 2.63, 11.264], [5.428, 6.012, 7.503], [2.886, 7.628, 7.738], [1.308, 4.886, 8.025], [2.393, 0.33, 13.954], [1.295, 6.21, 10.352], [9.919, 5.189, 6.231], [6.545, 0.234, 9.628], [8.772, 0.892, 14.02], [6.574, 5.019, 8.139], [10.076, 2.051, 8.737], [5.82, 3.424, 5.816], [1.422, 3.211, 10.077], [5.824, 0.76, 11.006], [2.565, 9.92, 12.649], [0.736, 7.116, 11.548], [6.456, 7.503, 5.458], [3.152, 1.307, 10.103], [9.817, 4.636, 9.588], [7.07, 8.876, 7.672], [1.878, 7.34, 12.698], [5.336, 3.904, 10.642], [6.388, 4.73, 9.71], [9.594, 5.314, 13.441], [2.82, 10.442, 10.989], [10.282, 9.949, 10.629], [3.097, 2.569, 7.848], [2.08, 8.963, 5.652], [1.762, 10.338, 6.483], [2.645, 7.499, 6.134], [8.332, 1.097, 7.132], [2.472, 10.2, 7.926], [7.482, 9.965, 5.312], [10.321, 6.966, 8.182], [0.071, 8.39, 10.9], [4.007, 6.961, 5.444], [0.425, 5.708, 9.084], [10.018, 6.413, 12.375], [2.395, 1.121, 5.728], [9.619, 10.083, 9.152], [3.888, 3.866, 9.956], [0.201, 0.15, 6.812], [9.241, 6.435, 7.061], [7.943, 5.784, 7.752], [10.295, 3.089, 9.95], [3.154, 8.936, 8.66], [9.157, 10.246, 11.765], [2.829, 2.734, 9.447], [5.884, 4.93, 5.16], [5.795, 4.463, 20.616], [5.798, 7.964, 20.61], [8.323, 0.97, 20.81], [0.477, 8.004, 18.56], [8.32, 7.968, 20.807], [4.539, 0.964, 22.194], [5.441, 1.139, 18.484], [9.788, 4.466, 22.205], [3.069, 7.96, 20.8], [3.514, 1.447, 14.167], [1.401, 6.183, 18.937], [0.548, 0.976, 20.612], [4.328, 6.24, 18.651], [4.848, 7.768, 13.602], [4.54, 4.462, 22.199], [6.285, 4.742, 13.728], [2.866, 9.729, 17.137], [5.829, 2.716, 22.573], [9.554, 9.473, 15.694], [0.544, 4.464, 20.622], [9.789, 7.967, 22.194], [7.874, 6.134, 16.745], [8.213, 2.803, 17.33], [3.389, 2.71, 22.628], [9.373, 4.771, 17.365], [9.669, 2.698, 18.779], [0.58, 9.718, 22.556], [6.553, 1.468, 16.829], [1.957, 9.714, 21.089], [0.547, 7.962, 20.612], [3.073, 0.967, 20.803], [3.39, 9.712, 22.614], [6.943, 6.283, 18.726], [0.208, 0.944, 18.557], [5.503, 4.546, 18.448], [4.18, 4.666, 16.737], [8.639, 6.222, 22.627], [9.792, 0.968, 22.197], [5.8, 0.974, 20.614], [1.953, 2.714, 21.102], [9.335, 7.505, 17.434], [5.828, 9.715, 22.561], [9.727, 9.609, 18.881], [7.205, 6.216, 21.099], [5.247, 1.324, 15.156], [8.32, 4.467, 20.819], [4.424, 2.861, 18.701], [3.39, 6.217, 22.625], [5.457, 8.014, 18.417], [7.207, 9.718, 21.097], [1.675, 2.637, 18.89], [4.024, 7.957, 16.943], [8.348, 9.414, 17.434], [6.966, 2.738, 19.014], [4.538, 7.961, 22.189], [1.952, 6.211, 21.101], [8.642, 9.717, 22.625], [0.473, 4.307, 18.545], [0.579, 6.218, 22.573], [7.205, 2.718, 21.104], [8.998, 0.826, 17.269], [1.148, 0.631, 16.806], [1.759, 9.695, 18.935], [4.42, 9.818, 18.556], [6.844, 8.094, 16.755], [6.932, 9.712, 18.9], [3.936, 1.132, 16.817], [6.712, 6.34, 15.005], [8.641, 2.716, 22.633], [5.828, 6.215, 22.566], [0.581, 2.714, 22.576], [3.069, 4.463, 20.816], [6.008, 3.008, 14.51], [0.13, 4.097, 13.666], [1.441, 8.102, 16.859], [0.159, 4.311, 15.585], [7.682, 8.902, 13.605], [10.242, 2.262, 12.919], [2.624, 9.549, 15.018], [9.606, 6.061, 14.995], [9.671, 2.623, 15.818], [0.903, 0.994, 14.105], [2.989, 2.923, 17.326], [5.7, 9.903, 15.12], [3.081, 7.951, 13.871], [6.305, 8.286, 14.611], [10.479, 7.766, 15.543], [3.143, 6.126, 16.901], [2.805, 6.619, 15.138], [1.64, 4.48, 16.882], [6.881, 4.367, 16.913], [10.028, 0.79, 15.45]]}, "run_times": ["melt and quench of 2 cells with the learned potential PET-MAD, 64 runs (164 atoms): 3,174 to 5,339 s each on 4 vCPUs (AMD EPYC, Intel Xeon).", "r²SCAN relaxation, 128 runs (164 atoms): 105 to 850 s each on 16 vCPUs (AMD EPYC, Intel Xeon).", "HSE06 single point, 4 runs (164 atoms): 424 to 1,184 s each on 16 vCPUs (AMD EPYC, Intel Xeon)."]}